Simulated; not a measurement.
{"formula": "Hf4Cr4Si7", "space_group": "I4/mmm", "property": "magnetic moments under pressure", "method": {"name": "r²SCAN, from cells of slightly less and more volume with the shape and atoms relaxed, at 0 K", "program": "dft", "known_error": "In our tests of r²SCAN on three strongly magnetic metals, the net moment's fall with pressure was within 12% of the measured one in two of them, but three times too small in YFe₂, and in 29 crystals whose d ln m/d ln V was 1 or more, another meta-GGA found no magnetic order in half, and typically differed by a factor of two in the rest."}, "notes": ["The values leave out spin–orbit coupling.", "The remaining notes are on the crystal's structure and ground state.", "r²SCAN puts the magnetic metals Cr, Fe and Co too low in energy beside many of their compounds, so one that has been made can seem unstable, most of all where that element is among its competing phases.", "r²SCAN can give a metal moments that are too large, or that the real one lacks, and can choose the wrong order."], "structure": {"cell": {"a": 13.266, "c": 5.069}, "sites": [["Hf", "8h", 0.3638, 0.3638, 0], ["Hf", "8i", 0.1936, 0, 0], ["Cr", "16k", 0.1485, 0.6485, 0.25], ["Si", "4e", 0, 0, 0.2497], ["Si", "8h", 0.2047, 0.2047, 0], ["Si", "8i", 0.4108, 0, 0], ["Si", "8j", 0.2122, 0.5, 0]], "relaxed_in": "r²SCAN", "starting_structure": "a calculated one from the Materials Cloud three-dimensional crystals database, as copied in the data set Massive Atomic Diversity"}, "values": {"log_moment_slope_with_log_volume": 3.42, "hydrostatic_bulk_modulus_GPa": 144}, "ground_state": {"method": "r²SCAN", "program": "dft", "energy_above_hull_meV_per_atom": 16, "magnetic_order": "antiferromagnetic"}, "notes_on_the_results": {"notes": ["With 2% less and more volume (steps of 0.02 in ln V), and the shape and atoms relaxed, in the same magnetic order, the pressure changes by +3.01 and −2.75 GPa, which is a bulk modulus of 144 GPa. Each 1% of volume changes a by 0.32% and c by 0.36%.", "The integral of the spin density's size, which is 0.63 μB per atom, changes by −7.11% when squeezed and by +6.56% when stretched, so d ln m/d ln V is 3.42."]}, "run_times": {"this_property": ["r²SCAN relaxation in a fixed cell, 5 runs (60 atoms, 108 k-points, spin-polarised): from 2.9 min (3 steps) to 7.6 min (5 steps) on 16 vCPUs (AMD EPYC), summing to 23 min."]}}